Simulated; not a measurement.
{"formula": "TiVF6", "space_group": "R-3", "property": "band gap and magnetic moments under pressure", "method": {"name": "r²SCAN+U (U = 1.4 eV on Ti and 1 eV on V), from cells of slightly less and more volume with the shape and atoms relaxed, at 0 K", "program": "dft", "known_error": "In our tests of r²SCAN on nine mostly stiff crystals without moments, the gap's dE/d ln V was on average 1.0 eV from the measured one and its dE/dP 7 meV per GPa, though a soft crystal's error per GPa can be many times that, and those tests say nothing of a magnet's slopes."}, "notes": ["The remaining notes are on the crystal's structure and ground state.", "In our tests on five chlorides and bromides, the gap in r²SCAN with a U was up to 1.5 eV too narrow. We have tested no fluoride, whose gap may be several eV too narrow.", "r²SCAN+U can choose the wrong magnetic order, or give one to a crystal that really has none."], "caution": "Some of these results are doubtful; see the notes after them.", "structure": {"cell": {"a": 5.308, "c": 13.62}, "sites": [["Ti", "3a", 0, 0, 0], ["V", "3b", 0, 0, 0.5], ["F", "18f", 0.0127, 0.421, 0.7468]], "relaxed_in": "r²SCAN+U (U = 1.4 eV on Ti and 1 eV on V)", "starting_structure": "a calculated one from the Alexandria database"}, "values": {"gap_slope_with_pressure_meV_per_GPa": -39.4, "gap_slope_with_log_volume_eV": 0.43, "least_direct_gap_slope_with_log_volume_eV": 0.95, "log_moment_slope_with_log_volume": -0.01, "hydrostatic_bulk_modulus_GPa": 10.9}, "ground_state": {"method": "r²SCAN+U", "program": "dft", "energy_above_hull_meV_per_atom": 0, "band_gap_eV": 0.75, "magnetic_order": "ferromagnetic"}, "notes_on_the_results": {"notes": ["With 2% less and more volume (steps of 0.02 in ln V), and the shape and atoms relaxed, in the same magnetic order, the pressure changes by +0.22 and −0.22 GPa, which is a bulk modulus of 10.9 GPa. Each 1% of volume changes a by 0.53% and c by −0.06%.", "The r²SCAN+U gap changes by −12 meV when squeezed and by +5 meV when stretched, so dE/d ln V is 0.43 eV and dE/dP is −39.4 meV per GPa. The two sides differ, so that slope is rough.", "The least direct gap changes by −19 meV when squeezed and by +19 meV when stretched, so its dE/d ln V is 0.95 eV and its dE/dP is −86.7 meV per GPa.", "The integral of the spin density's size, which is 0.39 μB per atom, changes by +0.02% when squeezed and by −0.02% when stretched, so d ln m/d ln V is −0.01. The net moment doesn't change.", "Its elastic constants give a hydrostatic bulk modulus of 10.3 GPa instead, so the modulus and any slopes are rough.", "A slope of under 1 eV in the volume is within the method's error, so even its sign is unsure."]}, "run_times": {"this_property": ["r²SCAN+U relaxation in a fixed cell, 5 runs (8 atoms, 7×7×7 k-mesh, spin-polarised): from 8 s (1 step) to 28 s (4 steps) on 16 vCPUs (AMD EPYC), summing to 72 s.", "r²SCAN+U single point with band energies, 3 runs (8 atoms, 7×7×7 k-mesh, spin-polarised): from 6 s (bands at 43 k-points) to 8 s (bands at 52 k-points) on 16 vCPUs (AMD EPYC), summing to 21 s.", "Together these used 25 vCPU-minutes."]}}